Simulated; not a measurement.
{"material": "amorphous Nb₀.₇Y₀.₃O₂.₂ on InGaAs₂", "family": "amorphous insulators on silicon, germanium and other cubic channels", "design": {"channel": "InGaAs2", "host": "Nb", "guest": "Y", "share": 0.3, "nitrogen": 0}, "what": "one periodic stack of amorphous Nb₀.₇Y₀.₃O₂.₂ and InGaAs₂(001), with two interfaces", "formula": "Ga24In24Nb28Y12As40O100", "method": "A stack is periodic, with two abrupt interfaces on InGaAs₂(001), and has no native oxide, interlayer, hydrogen or fixed charge. Both of the channel's faces end in Ga and In. The insulator has just enough extra anions to take the electrons of the faces' cut bonds. The channel is an unstrained, ordered cell of eight atoms, and not a random alloy. The insulator was melted and quenched between the faces by the learned potential PET-MAD, with every mass set to 25 u, under restraints that keep the channel whole, its back bonds free of anions, the anions apart and the film unpolarised. Then r²SCAN relaxed it for up to about eight steps at one k-point, with the channel's inner planes held, and lined up the two sides by the potentials at their atoms. The insulator's edges are medians over 6 cells of the glass alone, which PET-MAD quenched and r²SCAN relaxed. They are from PBE0 with 1/ε∞ of exact exchange, in one snapshot of PET-MAD's zero-point and 300 K vibrations. The channel's edges are HSE06's at r²SCAN's lattice, with the valence edge raised as spin–orbit coupling raises r²SCAN's. The code is our DFT code, but for the channel's lattice and spin–orbit shift and the glass's ε∞, which are VASP's.", "check_against_measurements": {"summary": "This method failed its check, against internal photoemission from one group on 12 channels and photoemission from seven groups on silicon. Between channels, a change in the insulator's conduction edge over the channel's valence edge was 0.68 eV off (root mean square), where 0.5 was allowed and predicting no change gives 0.70. A change of insulator was 0.69 eV off for electrons, against 0.64, and 0.87 for holes, against 0.92. Without silica, both were about twice as far off as predicting no change. Against internal photoemission, the conduction edges of insulators other than silica lay 0.5 eV too low on silicon, on average, and 0.5 eV too high on germanium. Barriers for holes were 0.7 eV too high on average, and Al₂O₃'s and HfO₂'s on silicon 0.9 to 2.3 eV too high. Nine of the alloy channels weren't compared, SiGe among them. The channel's gap, which the barrier for electrons subtracts, is unchecked, as are the density, the permittivity and the bonds.", "properties": {}}, "caveats": ["The potential feels no long-range field, and it sets where the ions near the interface end up, and so the interface's dipole. Melting eight pairs again in r²SCAN moved their mean barriers by up to 0.7 eV, and the standard errors leave that out.", "A stack has a gap if r²SCAN gives it over 0.3 eV at its one k-point. The others are averaged in, and the mean is unsound if they are the majority.", "By our own rule, a cell is partly crystallised if its cations' strongest Bragg peak is over half a perfect crystal's. Glassy ones have 0.15 to 0.4 of it, and some lie between.", "The hybrid's gaps of these glasses can miss those of real films by about 2 eV either way. Silica's is 9.9 eV against a measured 8.9 (Afanas'ev and Stesmans, 2000)."], "this_stack": {"electron_barrier_ev": 1.792, "hole_barrier_ev": 3.058, "r2scan_gap_at_one_k_point_ev": 1.426}, "mean_of_all_stacks": {"electron_barrier_ev": 1.833, "hole_barrier_ev": 3.016, "percent_with_a_gap": 100.0}, "partly_crystallised": false, "strongest_bragg_peak_of_the_cations": 0.225, "mean_atom_of_the_channel_faces": {"bonds_to_insulator_anions": 2.25, "bonds_to_insulator_cations": 0.0, "bonds_along_the_face": 0.0, "share_with_under_four_bonds": 0.0}, "largest_force_left_ev_angstrom": 0.122, "quench_ps": 13.8, "structure_from_learned_potential": {"lattice_angstrom": [[11.782, 0.0, 0.0], [0.0, 11.782, 0.0], [0.0, 0.0, 34.798]], "sites_fractional": [["Ga", 0.9823, 0.979, 0.4231], ["In", 0.2774, 0.2844, 0.4125], ["Ga", 0.9782, 0.4846, 0.4265], ["In", 0.2627, 0.7553, 0.4262], ["Ga", 0.455, 0.9984, 0.434], ["In", 0.779, 0.2712, 0.4226], ["Ga", 0.4898, 0.5068, 0.4189], ["In", 0.7382, 0.772, 0.4184], ["As", 0.1039, 0.3799, 0.3803], ["As", 0.3886, 0.1228, 0.3806], ["As", 0.1177, 0.8727, 0.3825], ["As", 0.3856, 0.6356, 0.3759], ["As", 0.6167, 0.373, 0.3832], ["As", 0.8937, 0.1279, 0.3804], ["As", 0.5979, 0.8879, 0.378], ["As", 0.8842, 0.6318, 0.3849], ["Ga", 0.0018, 0.2499, 0.337], ["In", 0.2479, 0.9999, 0.3387], ["Ga", 0.0009, 0.7497, 0.3392], ["In", 0.2489, 0.5033, 0.3382], ["Ga", 0.5066, 0.2506, 0.3384], ["In", 0.7498, 0.0, 0.3391], ["Ga", 0.5047, 0.7548, 0.3359], ["In", 0.751, 0.5027, 0.3403], ["As", 0.1151, 0.125, 0.2962], ["As", 0.385, 0.375, 0.2962], ["As", 0.1151, 0.625, 0.2962], ["As", 0.385, 0.875, 0.2962], ["As", 0.6151, 0.125, 0.2962], ["As", 0.885, 0.375, 0.2962], ["As", 0.6151, 0.625, 0.2962], ["As", 0.885, 0.875, 0.2962], ["Ga", 0.0, 0.0, 0.2539], ["In", 0.25, 0.25, 0.2539], ["Ga", 0.0, 0.5, 0.2539], ["In", 0.25, 0.75, 0.2539], ["Ga", 0.5, 0.0, 0.2539], ["In", 0.75, 0.25, 0.2539], ["Ga", 0.5, 0.5, 0.2539], ["In", 0.75, 0.75, 0.2539], ["As", 0.1151, 0.375, 0.2116], ["As", 0.385, 0.125, 0.2116], ["As", 0.1151, 0.875, 0.2116], ["As", 0.385, 0.625, 0.2116], ["As", 0.6151, 0.375, 0.2116], ["As", 0.885, 0.125, 0.2116], ["As", 0.6151, 0.875, 0.2116], ["As", 0.885, 0.625, 0.2116], ["Ga", 0.0, 0.25, 0.1693], ["In", 0.25, 0.0, 0.1693], ["Ga", 0.0, 0.75, 0.1693], ["In", 0.25, 0.5, 0.1693], ["Ga", 0.5, 0.25, 0.1693], ["In", 0.75, 0.0, 0.1693], ["Ga", 0.5, 0.75, 0.1693], ["In", 0.75, 0.5, 0.1693], ["As", 0.1151, 0.125, 0.127], ["As", 0.385, 0.375, 0.127], ["As", 0.1151, 0.625, 0.127], ["As", 0.385, 0.875, 0.127], ["As", 0.6151, 0.125, 0.127], ["As", 0.885, 0.375, 0.127], ["As", 0.6151, 0.625, 0.127], ["As", 0.885, 0.875, 0.127], ["Ga", 0.9961, 0.0042, 0.0849], ["In", 0.2532, 0.2438, 0.0853], ["Ga", 0.0011, 0.5013, 0.0849], ["In", 0.2431, 0.7534, 0.0842], ["Ga", 0.5085, 0.9989, 0.0823], ["In", 0.7436, 0.2512, 0.0815], ["Ga", 0.5015, 0.5033, 0.0843], ["In", 0.7441, 0.7525, 0.0821], ["As", 0.1064, 0.362, 0.0466], ["As", 0.3933, 0.1363, 0.0394], ["As", 0.099, 0.877, 0.0415], ["As", 0.3935, 0.6379, 0.0456], ["As", 0.6134, 0.3859, 0.0364], ["As", 0.8834, 0.1236, 0.0403], ["As", 0.6167, 0.8773, 0.0375], ["As", 0.8856, 0.6239, 0.0406], ["Ga", 0.9837, 0.2624, 0.9975], ["In", 0.2671, 0.9832, 0.0085], ["Ga", 0.9662, 0.7671, 0.9955], ["In", 0.2593, 0.4889, 0.0177], ["Ga", 0.4711, 0.2932, 0.9936], ["In", 0.7845, 0.9819, 0.9921], ["Ga", 0.4793, 0.769, 0.9906], ["In", 0.7827, 0.4795, 0.9949], ["Y", 0.7172, 0.7658, 0.7386], ["O", 0.2176, 0.862, 0.5232], ["O", 0.5092, 0.2302, 0.9466], ["O", 0.695, 0.6897, 0.8028], ["O", 0.6535, 0.0793, 0.8126], ["O", 0.8829, 0.3551, 0.9749], ["O", 0.0814, 0.2546, 0.7739], ["O", 0.8234, 0.8078, 0.9704], ["Nb", 0.7015, 0.2127, 0.8361], ["O", 0.5095, 0.1534, 0.7616], ["Y", 0.6397, 0.5231, 0.8392], ["O", 0.646, 0.0392, 0.9609], ["O", 0.2456, 0.6027, 0.6025], ["O", 0.4406, 0.973, 0.9073], ["O", 0.5765, 0.5856, 0.4562], ["Y", 0.0475, 0.2825, 0.653], ["O", 0.7963, 0.7811, 0.5904], ["O", 0.9049, 0.3535, 0.6179], ["O", 0.8177, 0.8839, 0.8219], ["O", 0.1027, 0.7428, 0.4603], ["O", 0.1831, 0.3612, 0.696], ["O", 0.2378, 0.114, 0.8256], ["O", 0.0965, 0.1014, 0.6412], ["Y", 0.7385, 0.5045, 0.4926], ["O", 0.3669, 0.4052, 0.9748], ["Nb", 0.3799, 0.5281, 0.9304], ["O", 0.9645, 0.3335, 0.7063], ["O", 0.8362, 0.9231, 0.4398], ["O", 0.0847, 0.2091, 0.9612], ["O", 0.8752, 0.6399, 0.4935], ["Nb", 0.7199, 0.7355, 0.9321], ["O", 0.0903, 0.5187, 0.7582], ["Nb", 0.6034, 0.5773, 0.5826], ["O", 0.635, 0.6813, 0.8773], ["O", 0.9251, 0.0126, 0.9504], ["O", 0.4827, 0.6634, 0.594], ["O", 0.624, 0.3515, 0.4998], ["O", 0.3461, 0.0625, 0.4692], ["O", 0.3404, 0.2689, 0.8915], ["O", 0.5079, 0.374, 0.7277], ["Nb", 0.735, 0.0148, 0.4733], ["O", 0.203, 0.0188, 0.9541], ["O", 0.9855, 0.8604, 0.642], ["O", 0.5056, 0.437, 0.9131], ["O", 0.0438, 0.9796, 0.8051], ["O", 0.5889, 0.8043, 0.9505], ["O", 0.3508, 0.6493, 0.4673], ["O", 0.4172, 0.2194, 0.5323], ["O", 0.9697, 0.5542, 0.9204], ["O", 0.3664, 0.4232, 0.4351], ["Nb", 0.1112, 0.6203, 0.938], ["Nb", 0.4798, 0.5427, 0.7343], ["O", 0.3367, 0.3198, 0.7849], ["O", 0.4537, 0.7722, 0.5257], ["O", 0.76, 0.9651, 0.5217], ["Nb", 0.4955, 0.7298, 0.4786], ["O", 0.1063, 0.6238, 0.8746], ["O", 0.6549, 0.7959, 0.4735], ["Nb", 0.5379, 0.9995, 0.7804], ["O", 0.849, 0.4182, 0.4476], ["O", 0.1645, 0.3235, 0.8488], ["Nb", 0.0821, 0.3686, 0.7385], ["Y", 0.0365, 0.1634, 0.827], ["O", 0.4252, 0.4745, 0.5155], ["O", 0.5182, 0.4833, 0.7904], ["O", 0.0253, 0.9862, 0.5705], ["Nb", 0.5044, 0.3108, 0.7757], ["Nb", 0.9303, 0.6181, 0.8696], ["O", 0.8303, 0.5197, 0.8486], ["O", 0.5509, 0.4215, 0.5802], ["O", 0.3862, 0.5657, 0.8737], ["O", 0.6172, 0.1434, 0.8856], ["Nb", 0.6841, 0.8005, 0.8419], ["Nb", 0.9537, 0.8441, 0.7974], ["O", 0.179, 0.6455, 0.702], ["Nb", 0.0608, 0.0498, 0.9282], ["O", 0.9955, 0.5273, 0.5615], ["O", 0.8544, 0.2016, 0.8353], ["Nb", 0.8664, 0.4877, 0.5965], ["O", 0.0551, 0.1661, 0.8896], ["O", 0.3868, 0.9594, 0.7802], ["Y", 0.2602, 0.484, 0.4849], ["Nb", 0.5056, 0.3574, 0.5327], ["O", 0.5858, 0.0367, 0.4587], ["Nb", 0.1507, 0.4978, 0.575], ["O", 0.1324, 0.5777, 0.9877], ["O", 0.6923, 0.8978, 0.8925], ["O", 0.0478, 0.9943, 0.4712], ["O", 0.8956, 0.8144, 0.7505], ["O", 0.2327, 0.2781, 0.4726], ["O", 0.2865, 0.8063, 0.8534], ["Nb", 0.091, 0.9596, 0.6182], ["O", 0.7244, 0.5936, 0.9509], ["O", 0.4725, 0.2546, 0.8373], ["Y", 0.2486, 0.523, 0.6638], ["O", 0.5634, 0.8804, 0.8237], ["O", 0.0545, 0.7646, 0.9513], ["O", 0.6138, 0.9167, 0.7444], ["O", 0.1762, 0.626, 0.5297], ["Nb", 0.3001, 0.2561, 0.8332], ["O", 0.2356, 0.5975, 0.8099], ["O", 0.7897, 0.1586, 0.4692], ["O", 0.9384, 0.6077, 0.6308], ["O", 0.2183, 0.4789, 0.9249], ["O", 0.6519, 0.637, 0.5347], ["O", 0.2626, 0.6859, 0.9209], ["Y", 0.2315, 0.9291, 0.8099], ["Nb", 0.2585, 0.65, 0.8579], ["Y", 0.165, 0.3051, 0.9144], ["O", 0.2163, 0.4004, 0.5416], ["O", 0.1151, 0.9438, 0.8924], ["O", 0.0723, 0.5212, 0.4678], ["O", 0.3563, 0.6393, 0.7513], ["O", 0.3559, 0.8561, 0.9786], ["O", 0.1443, 0.7919, 0.773], ["Nb", 0.8658, 0.7484, 0.6365], ["O", 0.7249, 0.569, 0.6176], ["Nb", 0.0401, 0.6639, 0.4989], ["O", 0.9848, 0.8086, 0.5243], ["Y", 0.7872, 0.7825, 0.5282], ["O", 0.1417, 0.4114, 0.6206], ["Nb", 0.5103, 0.2843, 0.8961], ["Y", 0.2812, 0.8795, 0.9192], ["Y", 0.31, 0.7489, 0.568], ["O", 0.6485, 0.347, 0.8689], ["O", 0.2222, 0.8817, 0.6063], ["O", 0.4229, 0.8457, 0.4452], ["Nb", 0.29, 0.1632, 0.5035], ["Nb", 0.1945, 0.65, 0.7552], ["O", 0.774, 0.7616, 0.6775], ["O", 0.6643, 0.308, 0.7942], ["O", 0.8409, 0.7345, 0.8885], ["O", 0.1769, 0.0927, 0.5302], ["Nb", 0.5916, 0.0035, 0.9139], ["O", 0.4134, 0.5302, 0.6855], ["O", 0.6048, 0.6256, 0.7255], ["O", 0.7808, 0.4594, 0.553], ["O", 0.9743, 0.7065, 0.8235], ["Nb", 0.0896, 0.9428, 0.5203], ["O", 0.4499, 0.6317, 0.9598]]}, "structure_after_r2scan": {"lattice_angstrom": [[11.782, 0.0, 0.0], [0.0, 11.782, 0.0], [0.0, 0.0, 34.798]], "sites_fractional": [["Ga", 0.9822, 0.9807, 0.4235], ["In", 0.2755, 0.285, 0.4139], ["Ga", 0.9766, 0.4862, 0.4279], ["In", 0.2644, 0.758, 0.4268], ["Ga", 0.4599, 0.9985, 0.4341], ["In", 0.7788, 0.2737, 0.4239], ["Ga", 0.4884, 0.5065, 0.4202], ["In", 0.7383, 0.774, 0.4195], ["As", 0.1024, 0.3801, 0.3813], ["As", 0.3877, 0.1247, 0.3816], ["As", 0.1171, 0.8729, 0.383], ["As", 0.3845, 0.6358, 0.3768], ["As", 0.6154, 0.3726, 0.3841], ["As", 0.8931, 0.1302, 0.3812], ["As", 0.5973, 0.8872, 0.3784], ["As", 0.8835, 0.6338, 0.3858], ["Ga", 0.002, 0.2503, 0.3371], ["In", 0.2481, 0.0004, 0.339], ["Ga", 0.001, 0.7499, 0.3392], ["In", 0.2481, 0.5027, 0.3387], ["Ga", 0.5054, 0.2504, 0.3386], ["In", 0.7497, 0.001, 0.3396], ["Ga", 0.5038, 0.7539, 0.3361], ["In", 0.7507, 0.5027, 0.3408], ["As", 0.1151, 0.125, 0.2962], ["As", 0.385, 0.375, 0.2962], ["As", 0.1151, 0.625, 0.2962], ["As", 0.385, 0.875, 0.2962], ["As", 0.6151, 0.125, 0.2962], ["As", 0.885, 0.375, 0.2962], ["As", 0.6151, 0.625, 0.2962], ["As", 0.885, 0.875, 0.2962], ["Ga", 0.0, 0.0, 0.2539], ["In", 0.25, 0.25, 0.2539], ["Ga", 0.0, 0.5, 0.2539], ["In", 0.25, 0.75, 0.2539], ["Ga", 0.5, 0.0, 0.2539], ["In", 0.75, 0.25, 0.2539], ["Ga", 0.5, 0.5, 0.2539], ["In", 0.75, 0.75, 0.2539], ["As", 0.1151, 0.375, 0.2116], ["As", 0.385, 0.125, 0.2116], ["As", 0.1151, 0.875, 0.2116], ["As", 0.385, 0.625, 0.2116], ["As", 0.6151, 0.375, 0.2116], ["As", 0.885, 0.125, 0.2116], ["As", 0.6151, 0.875, 0.2116], ["As", 0.885, 0.625, 0.2116], ["Ga", 0.0, 0.25, 0.1693], ["In", 0.25, 0.0, 0.1693], ["Ga", 0.0, 0.75, 0.1693], ["In", 0.25, 0.5, 0.1693], ["Ga", 0.5, 0.25, 0.1693], ["In", 0.75, 0.0, 0.1693], ["Ga", 0.5, 0.75, 0.1693], ["In", 0.75, 0.5, 0.1693], ["As", 0.1151, 0.125, 0.127], ["As", 0.385, 0.375, 0.127], ["As", 0.1151, 0.625, 0.127], ["As", 0.385, 0.875, 0.127], ["As", 0.6151, 0.125, 0.127], ["As", 0.885, 0.375, 0.127], ["As", 0.6151, 0.625, 0.127], ["As", 0.885, 0.875, 0.127], ["Ga", 0.9985, 0.0018, 0.0851], ["In", 0.2556, 0.2414, 0.0855], ["Ga", 0.002, 0.5001, 0.0845], ["In", 0.2461, 0.7504, 0.0845], ["Ga", 0.5105, 0.9973, 0.0825], ["In", 0.7461, 0.2496, 0.0815], ["Ga", 0.503, 0.5018, 0.0844], ["In", 0.7463, 0.7504, 0.0823], ["As", 0.1076, 0.3586, 0.0468], ["As", 0.3975, 0.1347, 0.0399], ["As", 0.1025, 0.8741, 0.0422], ["As", 0.3964, 0.6364, 0.0457], ["As", 0.6169, 0.3838, 0.0371], ["As", 0.8875, 0.1215, 0.0406], ["As", 0.6209, 0.8773, 0.0375], ["As", 0.8889, 0.624, 0.0406], ["Ga", 0.9874, 0.2583, 0.9978], ["In", 0.2701, 0.9815, 0.0097], ["Ga", 0.972, 0.7674, 0.9953], ["In", 0.2592, 0.488, 0.0189], ["Ga", 0.474, 0.2894, 0.9948], ["In", 0.7912, 0.9795, 0.9924], ["Ga", 0.4846, 0.7673, 0.9917], ["In", 0.7863, 0.4763, 0.996], ["Y", 0.7148, 0.765, 0.7394], ["O", 0.2156, 0.86, 0.5244], ["O", 0.5051, 0.224, 0.9473], ["O", 0.6954, 0.6847, 0.8038], ["O", 0.65, 0.077, 0.8138], ["O", 0.8853, 0.3508, 0.9756], ["O", 0.0777, 0.2587, 0.7747], ["O", 0.8271, 0.8055, 0.971], ["Nb", 0.6988, 0.2104, 0.8375], ["O", 0.5056, 0.1505, 0.7634], ["Y", 0.6423, 0.5196, 0.8399], ["O", 0.6548, 0.041, 0.9609], ["O", 0.2454, 0.6033, 0.6038], ["O", 0.4456, 0.9693, 0.9097], ["O", 0.5741, 0.5832, 0.4582], ["Y", 0.0427, 0.2839, 0.6542], ["O", 0.7899, 0.7816, 0.5903], ["O", 0.8984, 0.3556, 0.6211], ["O", 0.8231, 0.876, 0.8235], ["O", 0.104, 0.7451, 0.4608], ["O", 0.1776, 0.3649, 0.6977], ["O", 0.2326, 0.119, 0.8273], ["O", 0.0867, 0.1015, 0.6422], ["Y", 0.7346, 0.507, 0.4934], ["O", 0.375, 0.4066, 0.9783], ["Nb", 0.3854, 0.5233, 0.9332], ["O", 0.9584, 0.3383, 0.7077], ["O", 0.8371, 0.9234, 0.4412], ["O", 0.0872, 0.2039, 0.9607], ["O", 0.875, 0.6407, 0.4945], ["Nb", 0.7235, 0.7334, 0.9332], ["O", 0.0862, 0.5226, 0.7601], ["Nb", 0.6066, 0.5842, 0.5843], ["O", 0.6405, 0.6775, 0.8785], ["O", 0.9379, 0.0036, 0.9503], ["O", 0.4869, 0.6693, 0.597], ["O", 0.6203, 0.3577, 0.5031], ["O", 0.3554, 0.0653, 0.4712], ["O", 0.3357, 0.2728, 0.8927], ["O", 0.5062, 0.3733, 0.729], ["Nb", 0.7394, 0.0206, 0.4737], ["O", 0.2039, 0.0099, 0.9552], ["O", 0.975, 0.8602, 0.6414], ["O", 0.5096, 0.4306, 0.9161], ["O", 0.0392, 0.9786, 0.807], ["O", 0.5932, 0.8074, 0.9509], ["O", 0.3499, 0.6486, 0.4677], ["O", 0.4119, 0.2276, 0.5349], ["O", 0.9779, 0.5442, 0.9215], ["O", 0.3676, 0.4207, 0.4374], ["Nb", 0.1165, 0.6173, 0.9398], ["Nb", 0.4776, 0.5425, 0.7367], ["O", 0.3354, 0.3225, 0.7864], ["O", 0.4504, 0.7695, 0.527], ["O", 0.7579, 0.9674, 0.522], ["Nb", 0.4941, 0.7291, 0.4797], ["O", 0.1123, 0.6191, 0.8763], ["O", 0.6538, 0.7918, 0.4744], ["Nb", 0.5334, 0.9963, 0.7833], ["O", 0.8475, 0.4203, 0.4493], ["O", 0.1614, 0.3296, 0.8495], ["Nb", 0.0762, 0.3732, 0.7396], ["Y", 0.0331, 0.1638, 0.8271], ["O", 0.4214, 0.4818, 0.5186], ["O", 0.5169, 0.482, 0.7917], ["O", 0.021, 0.9867, 0.5705], ["Nb", 0.5016, 0.3076, 0.7765], ["Nb", 0.9353, 0.6113, 0.8711], ["O", 0.8328, 0.5146, 0.8504], ["O", 0.5493, 0.4303, 0.5827], ["O", 0.3876, 0.5534, 0.8755], ["O", 0.6151, 0.1399, 0.8864], ["Nb", 0.6885, 0.7966, 0.8428], ["Nb", 0.9591, 0.8374, 0.7978], ["O", 0.1806, 0.6488, 0.7053], ["Nb", 0.0689, 0.0471, 0.9272], ["O", 0.9933, 0.5218, 0.5637], ["O", 0.8516, 0.2008, 0.8369], ["Nb", 0.8649, 0.4896, 0.5985], ["O", 0.053, 0.1653, 0.8893], ["O", 0.3833, 0.9601, 0.7889], ["Y", 0.2598, 0.4842, 0.4856], ["Nb", 0.5016, 0.3641, 0.5358], ["O", 0.5911, 0.0398, 0.4585], ["Nb", 0.1496, 0.4987, 0.5758], ["O", 0.1311, 0.5806, 0.9903], ["O", 0.7004, 0.8935, 0.8933], ["O", 0.0466, 0.9949, 0.472], ["O", 0.8969, 0.8075, 0.7516], ["O", 0.2306, 0.2777, 0.4738], ["O", 0.2972, 0.7973, 0.8562], ["Nb", 0.0822, 0.9601, 0.6187], ["O", 0.7259, 0.5935, 0.9532], ["O", 0.4695, 0.2538, 0.8387], ["Y", 0.2445, 0.5264, 0.6649], ["O", 0.567, 0.8776, 0.8263], ["O", 0.06, 0.7635, 0.9508], ["O", 0.6053, 0.9119, 0.7465], ["O", 0.1716, 0.627, 0.5317], ["Nb", 0.2967, 0.2601, 0.8347], ["O", 0.2386, 0.5889, 0.8111], ["O", 0.7961, 0.1637, 0.4713], ["O", 0.9399, 0.6108, 0.6317], ["O", 0.2227, 0.4745, 0.9303], ["O", 0.6502, 0.6411, 0.5357], ["O", 0.2693, 0.6786, 0.9228], ["Y", 0.2242, 0.9305, 0.8193], ["Nb", 0.2643, 0.6423, 0.8591], ["Y", 0.1545, 0.3102, 0.9142], ["O", 0.2146, 0.4011, 0.5429], ["O", 0.1361, 0.9496, 0.8883], ["O", 0.0714, 0.5222, 0.4692], ["O", 0.3564, 0.6413, 0.754], ["O", 0.3593, 0.8531, 0.9806], ["O", 0.1433, 0.7919, 0.7784], ["Nb", 0.8571, 0.7466, 0.6364], ["O", 0.7279, 0.5785, 0.6203], ["Nb", 0.0396, 0.6666, 0.4991], ["O", 0.9841, 0.8092, 0.525], ["Y", 0.7861, 0.7856, 0.5278], ["O", 0.1391, 0.4126, 0.6218], ["Nb", 0.5082, 0.2799, 0.8972], ["Y", 0.2886, 0.8726, 0.9209], ["Y", 0.3079, 0.7512, 0.5694], ["O", 0.6474, 0.3436, 0.8701], ["O", 0.2137, 0.8819, 0.6085], ["O", 0.4234, 0.847, 0.447], ["Nb", 0.2921, 0.1644, 0.5044], ["Nb", 0.1942, 0.6511, 0.7584], ["O", 0.7696, 0.7631, 0.6787], ["O", 0.6609, 0.3053, 0.7953], ["O", 0.8482, 0.7267, 0.8911], ["O", 0.1802, 0.0901, 0.531], ["Nb", 0.597, 0.9975, 0.915], ["O", 0.4063, 0.5288, 0.6888], ["O", 0.6016, 0.6256, 0.727], ["O", 0.7746, 0.4665, 0.556], ["O", 0.9774, 0.7022, 0.8256], ["Nb", 0.0901, 0.945, 0.5208], ["O", 0.4582, 0.6299, 0.9605]]}, "definitions": "The barrier for holes is the channel's valence edge less the insulator's, and that for electrons is the insulator's conduction edge less the channel's. By our own rule, the glass's valence edge passes over one filled level for every 20 anions, which in oxides usually puts it 0.2 to 0.7 eV under the highest, and with nitrogen can put it further. Its conduction edge passes over up to as many empty levels that are spread over fewer than ten atoms.", "run_times": ["r²SCAN and HSE06 on the channel's crystal in our DFT code (8 atoms): 279 s on 16 vCPUs (AMD EPYC).", "melt, quench and vibrations of the glass with PET-MAD, 6 runs (96 atoms): 1,272 to 2,808 s each on 4 vCPUs (AMD EPYC, Intel Xeon).", "r²SCAN relaxation of the glass in our DFT code, 6 runs (96 atoms): 210 to 932 s each on 16 vCPUs (AMD EPYC, Intel Xeon).", "levels of the glass in our DFT code, once with HSE06 and twice with dielectric-dependent PBE0, 6 runs (96 atoms): 235 to 480 s each on 16 vCPUs (AMD EPYC, Intel Xeon).", "melt and quench of the insulator on the channel with PET-MAD, 10 runs (228 atoms): 1,077 to 1,398 s each on 16 vCPUs (AMD EPYC).", "r²SCAN relaxation of the stack in our DFT code, 10 runs (228 atoms): 304 to 681 s each on 16 vCPUs (AMD EPYC, Intel Xeon)."]}